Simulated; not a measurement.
{"title": "Cl* + H* → HCl(g), at two bonded surface atoms (Si–Cl and Ge–H) on otherwise H-covered Si(110)", "sort": "recombinative desorption", "process": "epitaxy on Si from the vapour, or its doping, pretreatment or contamination", "equation": "Cl* + H* → HCl(g)", "surface": "H-covered Si(110): unreconstructed. Each dangling bond bears H, except at the reacting site. The site is two bonded surface atoms (Si and Ge), of which the first bears Cl and the second H. In the equation, * marks a group on the surface.", "series": [{"series": "recombinative desorption, as the reaction changes (crystal: Si; face: (110); cover of the other sites: H; site: two bonded surface atoms; site's atoms: Si and Ge)", "what_changes": "the reaction", "here": "Cl* + H* → HCl(g), at two bonded surface atoms (Si–Cl and Ge–H)"}, {"series": "recombinative desorption, as the site's atoms change (reaction: Cl* + H* → HCl(g); crystal: Si; face: (110); cover of the other sites: H; site: two bonded surface atoms)", "what_changes": "the site's atoms", "here": "at two bonded surface atoms (Si–Cl and Ge–H)"}, {"series": "recombinative desorption, as the face changes (reaction: Cl* + H* → HCl(g); crystal: Si; cover of the other sites: H; site's atoms: Si and Ge)", "what_changes": "the face", "here": "(110), at two bonded surface atoms (Si–Cl and Ge–H)"}, {"series": "recombinative desorption, as the site changes (reaction: Cl* + H* → HCl(g); crystal: Si; face: (110); cover of the other sites: H; site's atoms: Si and Ge)", "what_changes": "the site", "here": "at two bonded surface atoms (Si–Cl and Ge–H)"}], "method": {"slab": "The slab has 5 atomic layers, and was built at the bulk's r²SCAN+rVV10 lattice constants. Its lowest layer is held, as is the underside's ending of H. The top's reconstruction and cover were chosen, and weren't tested against others. For this record DFT relaxed all but the 24 held atoms of the slab's 84 (GeSi₅₉H₂₃Cl), in a periodic cell of 11.53 by 10.87 Å at 90° (1.25 nm²) that is 25 Å high.", "dft": "Plane-wave PAW DFT in our DFT code, with a cutoff of 510 eV (around which the plane waves fade out), a 2×2 mesh of k-points shifted from Γ by 0.5 and 0.5 of a step, Gaussian smearing of 0.02 eV and a dipole correction. Each gas is one molecule in a box, at the same cutoff. Structures were converged on r²SCAN+rVV10's own forces, to 0.03 eV/Å unless a doubt says otherwise, by our optimiser, in which a learned potential only chooses the next point. Each energy is then a single point with a search for lower electronic states, magnetic ones included. The values in HSE06-D3(BJ), rev-vdW-DF2 and RPBE are such single points on r²SCAN+rVV10's structures, and not those methods' own minima or saddles. RPBE has no dispersion term, so can put a state that dispersion binds, as it does a large adsorbed molecule, far too high.", "search": "Paths were searched with the potential PET-MAD (PET-MAD-S 1.6, learned from r²SCAN without spin), with D3(BJ) added. From 3 choices of reacting atoms it relaxed 189 poses with the bonds half made, tried to climb from 3 of them to saddles, and drove the bonds from 20 other starts, and found 22 paths, repeats included. One of the lowest paths was then tried in DFT. Each saddle has a negative curvature in DFT, and was followed down on both sides. A lower path, or another reaction altogether, may exist.", "clusters": "A value “on a cluster” is the slab's in HSE06-D3(BJ), plus the named method's less HSE06-D3(BJ)'s on H13ClGeSi5, which is cut from each structure around the reacting atoms, with H on its 10 cut bonds. A gas is its own cluster. Those runs are our DFT code's, all-electron and scalar-relativistic, with the functionals in x2c-TZVPPall with added diffuse functions, and with no counterpoise correction. CCSD(T) is on restricted Hartree–Fock orbitals, with a frozen core and frozen natural orbitals, in x2c-TZVPPall, and MP2 adds the step to x2c-QZVPPall with diffuse functions, without extrapolating. Whatever the cluster leaves out, such as most of a molecule's binding by dispersion, stays the hybrid's. As a test of the cut, the change from r²SCAN+rVV10 to HSE06-D3(BJ) in the barrier differs by 0.01 eV between cluster and slab, or 1% of that value.", "zero_point_terms": "They are harmonic, from the vibrations of 10 atoms at and around the reacting bonds, with all the others held. Each is for r²SCAN+rVV10's own states, and needn't suit a method whose value is between others."}, "known_errors": ["This sort of step missed our check against measurements. Against 6 measured barriers to the desorption of H₂ from Si, Ge and diamond, and of HCl and HBr from Ge, with zero-point terms added and the lowest of our mechanisms for each, r²SCAN+rVV10 was off by 0.33 eV on average (15% of their mean size), and too high in 4. On the same structures the error was 0.34 eV (15%) in HSE06-D3(BJ), 0.43 eV (19%) in rev-vdW-DF2, 0.49 eV (21%) in RPBE. Of 8 differences over 0.3 eV between those cases, r²SCAN+rVV10 had the right sign in 8, and was off by 0.63 eV (39%) on average. Most of the references rest on desorption peaks with an assumed prefactor, and are uncertain by about 15%. The largest misses, on diamond, are each for one mechanism. ", "In 94 random steps of this kind, a second search with two to four times the tries found a path more than 0.1 eV lower, or one with no barrier, in 6, where barriers averaged 1.0 eV. Six slower ones hadn't ended, and neither search can find a mechanism that wasn't among its routes.", "On our structures, mostly of non-metals, VASP's single points repeated 133 of r²SCAN+rVV10's barriers to 0.008 eV on average (1% of their mean size), and 159 reaction energies to 0.012 eV (1%). A finer k-mesh moved such values by under 0.01 eV on average (under 1%), and by 0.17 eV at most.", "Energies are electronic ones, extrapolated to no smearing, with no zero-point, thermal or entropy terms and no spin–orbit coupling. They hold for this slab and coverage, and the slab's size wasn't varied for this case."], "reacting_bonds": {"site_and_mechanism": "the two groups join and leave", "bonds_to_form": ["Cl84–H83"], "bonds_to_break": ["Ge2–H83"], "pairs_that_the_search_drew_together": ["Ge2–Cl84"], "bonds_free_to_break_or_stay": ["Si5–Cl84"]}, "outcome": "One saddle was found on the path. The path's largest rise is from the surface before the step to the products apart.", "values": [{"quantity": "barrier", "definition": "The energy of the saddle less that of the surface before the step.", "eV": {"r²SCAN+rVV10": 2.44, "CCSD(T) on a cluster": 2.57, "HSE06-D3(BJ)": 2.42, "rev-vdW-DF2": 2.18, "RPBE": 2.16, "ωB97M-V on a cluster": 2.55}, "agreement": "The slab's 3 methods with dispersion span 0.26 eV, or 11% of r²SCAN+rVV10's value.", "zero_point_term_to_add_eV": {"r²SCAN+rVV10": -0.07}}, {"quantity": "reverse barrier", "definition": "The energy of the saddle less that of the path's end.", "eV": {"r²SCAN+rVV10": 0.04, "CCSD(T) on a cluster": 0.14, "HSE06-D3(BJ)": 0.08, "rev-vdW-DF2": 0.07, "RPBE": 0.1, "ωB97M-V on a cluster": 0.13}, "agreement": "The slab's 3 methods with dispersion span 0.04 eV.", "zero_point_term_to_add_eV": {"r²SCAN+rVV10": -0.03}}, {"quantity": "largest rise", "definition": "Each method's own largest rise from one state to a later one, between the reactants and the products, among the states that it calculated. In r²SCAN+rVV10 it's from the surface before the step to the products apart.", "eV": {"r²SCAN+rVV10": 2.69, "CCSD(T) on a cluster": 2.69, "HSE06-D3(BJ)": 2.66, "rev-vdW-DF2": 2.36, "RPBE": 2.16, "ωB97M-V on a cluster": 2.75}, "agreement": "The slab's 3 methods with dispersion span 0.33 eV, or 12% of r²SCAN+rVV10's value.", "zero_point_term_to_add_eV": {"r²SCAN+rVV10": -0.08}}, {"quantity": "reaction energy", "definition": "The energy of the products apart less that of the surface before the step. It's negative where the step releases energy. The surface after is the lowest of 3 relaxed forms.", "eV": {"r²SCAN+rVV10": 2.69, "CCSD(T) on a cluster": 2.69, "HSE06-D3(BJ)": 2.66, "rev-vdW-DF2": 2.36, "RPBE": 1.93, "ωB97M-V on a cluster": 2.75}, "agreement": "The slab's 3 methods with dispersion agree on the sign, and span 0.33 eV, or 12% of r²SCAN+rVV10's value. RPBE, without dispersion, has the same sign as r²SCAN+rVV10.", "zero_point_term_to_add_eV": {"r²SCAN+rVV10": -0.08}}, {"quantity": "reaction energy before anything leaves", "definition": "The energy of the path's end less that of the surface before the step.", "eV": {"r²SCAN+rVV10": 2.4, "CCSD(T) on a cluster": 2.43, "HSE06-D3(BJ)": 2.33, "rev-vdW-DF2": 2.11, "RPBE": 2.06, "ωB97M-V on a cluster": 2.42}, "agreement": "The slab's 3 methods with dispersion agree on the sign, and span 0.29 eV, or 12% of r²SCAN+rVV10's value. RPBE, without dispersion, has the same sign as r²SCAN+rVV10.", "zero_point_term_to_add_eV": {"r²SCAN+rVV10": -0.04}}, {"quantity": "desorption energy of what leaves", "definition": "The energy of the products apart less that of the path's end. It includes the surface's relaxation afterwards, and no barrier to it was searched for.", "eV": {"r²SCAN+rVV10": 0.29, "CCSD(T) on a cluster": 0.26, "HSE06-D3(BJ)": 0.33, "rev-vdW-DF2": 0.25, "RPBE": -0.13, "ωB97M-V on a cluster": 0.33}, "agreement": "The slab's 3 methods with dispersion agree on the sign, and span 0.08 eV, or 28% of r²SCAN+rVV10's value. RPBE, without dispersion, has the opposite sign to r²SCAN+rVV10.", "zero_point_term_to_add_eV": {"r²SCAN+rVV10": -0.04}}], "rate_constants": {"about": "log₁₀ of rates in s⁻¹ over one saddle at one site, by harmonic transition-state theory. Each takes its method's energies, and r²SCAN+rVV10's quantum vibrations of the atoms that the zero-point terms cover, with those under 50 cm⁻¹ raised to that. The spread is that of the methods with dispersion. It isn't the whole error, since tunnelling, other paths, anharmonic motion and the other atoms' entropy are left out. None is given where a barrier is too low for the theory, or from a molecule that the method binds by under 3kT. They haven't been checked against measurements, and aren't rates of growth or etching.", "tables": [{"of": "From the surface before the step over the saddle. The products lie above this saddle, so the whole step can be far slower.", "rates": [{"celsius": 400, "log10_per_second": {"r²SCAN+rVV10": -4.5, "CCSD(T) on a cluster": -5.5, "HSE06-D3(BJ)": -4.3, "rev-vdW-DF2": -2.5, "RPBE": -2.4, "ωB97M-V on a cluster": -5.3}, "spread_in_decades": 3.0}, {"celsius": 600, "log10_per_second": {"r²SCAN+rVV10": -0.3, "CCSD(T) on a cluster": -1.1, "HSE06-D3(BJ)": -0.2, "rev-vdW-DF2": 1.2, "RPBE": 1.3, "ωB97M-V on a cluster": -1.0}, "spread_in_decades": 2.3}, {"celsius": 800, "log10_per_second": {"r²SCAN+rVV10": 2.3, "CCSD(T) on a cluster": 1.6, "HSE06-D3(BJ)": 2.4, "rev-vdW-DF2": 3.5, "RPBE": 3.6, "ωB97M-V on a cluster": 1.7}, "spread_in_decades": 1.9}, {"celsius": 1000, "log10_per_second": {"r²SCAN+rVV10": 4.1, "CCSD(T) on a cluster": 3.5, "HSE06-D3(BJ)": 4.1, "rev-vdW-DF2": 5.1, "RPBE": 5.1, "ωB97M-V on a cluster": 3.6}, "spread_in_decades": 1.6}]}, {"of": "Backwards from the path's end over the saddle. The molecule can desorb instead, so this doesn't rank gases by how readily they react.", "rates": [{"celsius": 400, "log10_per_second": {"r²SCAN+rVV10": null, "CCSD(T) on a cluster": 10.6, "HSE06-D3(BJ)": 11.1, "rev-vdW-DF2": 11.2, "RPBE": null, "ωB97M-V on a cluster": 10.7}}, {"celsius": 600, "log10_per_second": {"r²SCAN+rVV10": null, "CCSD(T) on a cluster": null, "HSE06-D3(BJ)": 11.2, "rev-vdW-DF2": null, "RPBE": null, "ωB97M-V on a cluster": 10.9}}, {"celsius": 800, "log10_per_second": {"r²SCAN+rVV10": null, "CCSD(T) on a cluster": null, "HSE06-D3(BJ)": 11.2, "rev-vdW-DF2": null, "RPBE": null, "ωB97M-V on a cluster": 11.0}}]}]}, "notes": ["HSE06-D3(BJ)'s values, and those on a cluster that build on them, are less sure, since the program warned of the path's end (dispersion reference change)."], "states": {"about": "All of these are r²SCAN+rVV10's, unless a key names another method. An atom's number is its place in the cell, and a bonded neighbour is any atom within about 1.3 times the sum of the covalent radii, which at a saddle can be a mere contact. Energies count from the surface before the step, with any arriving gas far away. An imaginary wavenumber is from DFT's curvature along a direction that the optimiser's model gave, so its size is a lower limit. Stiff vibrations are the harmonic ones above 1300 cm⁻¹, of the atoms around the reacting bonds alone. Bader's charges are left out where their basins were doubtful, and on a slab with covalent bonds between like atoms, where their signs can mislead. Löwdin's are on another scale, and are too positive by the electrons that their orbitals miss, as their mean shows. A slab's gap and edges are those of the whole thin slab at its k-points, surface states and underside included, so they aren't the material's own. Those points omit Γ, so they can overstate even the slab's gap, and serve only to compare states. Where a molecule has no bound empty level, its LUMO is a state of its box. The dipole is the whole cell's, and is positive where its positive end is on top.", "in_order": [{"state": "the surface before the step", "is": "a minimum", "energy_eV": 0.0, "lengths_Å": {"Cl84–H83": 3.91, "Ge2–H83": 1.54, "Ge2–Cl84": 3.6, "Si5–Cl84": 2.09}, "stiff_vibrations_per_cm": [2064, 2154, 2158], "bonded_neighbours_Å": {"Ge2": "H83 1.54, Si5 2.37, Si4 2.38, Si14 2.38", "Si5": "Cl84 2.09, Si3 2.33, Si17 2.35, Ge2 2.37", "H83": "Ge2 1.54", "Cl84": "Si5 2.09"}, "loewdin_charges_e": {"Ge2": 0.0, "Si5": 0.39, "H83": -0.01, "Cl84": -0.24, "mean of all atoms": 0.04}, "gap_eV": {"r²SCAN+rVV10": 2.07, "HSE06-D3(BJ)": 2.5}, "band_edges_from_the_vacuum_eV": {"r²SCAN+rVV10": {"highest_filled": -5.45, "lowest_empty": -3.38}, "HSE06-D3(BJ)": {"highest_filled": -5.69, "lowest_empty": -3.19}}, "dipole_e_Å": -0.11}, {"state": "the path's start", "is": "a minimum", "energy_eV": 0.0, "lengths_Å": {"Cl84–H83": 3.91, "Ge2–H83": 1.54, "Ge2–Cl84": 3.6, "Si5–Cl84": 2.09}}, {"state": "the saddle", "is": "a saddle", "energy_eV": 2.44, "lengths_Å": {"Cl84–H83": 1.36, "Ge2–H83": 2.28, "Ge2–Cl84": 3.36, "Si5–Cl84": 2.53}, "angles_deg": {"Ge2–H83–Cl84": 133, "Si5–Cl84–H83": 72}, "imaginary_wavenumber_per_cm": 123, "stiff_vibrations_per_cm": [1851, 2126, 2150], "bonded_neighbours_Å": {"Ge2": "Si5 2.38, Si4 2.42, Si14 2.43", "Si5": "Si17 2.32, Si3 2.33, Ge2 2.38, Cl84 2.53", "H83": "Cl84 1.36", "Cl84": "H83 1.36, Si5 2.53"}, "loewdin_charges_e": {"Ge2": -0.29, "Si5": 0.3, "H83": 0.23, "Cl84": -0.05, "mean of all atoms": 0.04}, "gap_eV": {"r²SCAN+rVV10": 1.64, "HSE06-D3(BJ)": 2.06}, "dipole_e_Å": 0.07}, {"state": "the path's end", "is": "a minimum", "energy_eV": 2.4, "lengths_Å": {"Cl84–H83": 1.29, "Ge2–H83": 3.05, "Ge2–Cl84": 3.83, "Si5–Cl84": 2.84}, "stiff_vibrations_per_cm": [2119, 2149, 2826], "bonded_neighbours_Å": {"Ge2": "Si5 2.36, Si4 2.44, Si14 2.47", "Si5": "Si17 2.33, Si3 2.33, Ge2 2.36", "H83": "Cl84 1.29", "Cl84": "H83 1.29"}, "loewdin_charges_e": {"Ge2": -0.26, "Si5": 0.26, "H83": 0.28, "Cl84": -0.07, "mean of all atoms": 0.04}, "gap_eV": {"r²SCAN+rVV10": 1.4, "HSE06-D3(BJ)": 1.81}, "dipole_e_Å": 0.14}, {"state": "the surface after the step", "is": "a minimum", "stiff_vibrations_per_cm": [2133, 2156], "bonded_neighbours_Å": {"Ge2": "Si5 2.35, Si4 2.44, Si14 2.51", "Si5": "Si17 2.33, Si3 2.33, Ge2 2.35"}, "loewdin_charges_e": {"Ge2": -0.17, "Si5": 0.23, "mean of all atoms": 0.04}, "gap_eV": {"r²SCAN+rVV10": 1.13, "HSE06-D3(BJ)": 1.54}, "band_edges_from_the_vacuum_eV": {"r²SCAN+rVV10": {"highest_filled": -5.25, "lowest_empty": -4.12}, "HSE06-D3(BJ)": {"highest_filled": -5.45, "lowest_empty": -3.91}}, "dipole_e_Å": -0.06}, {"state": "the leaving gas", "is": "a molecule of HCl", "lengths_Å": {"Cl84–H83": 1.28}, "stiff_vibrations_per_cm": [2970], "bonded_neighbours_Å": {"H83": "Cl84 1.28", "Cl84": "H83 1.28"}, "loewdin_charges_e": {"H83": 0.28, "Cl84": -0.19, "mean of all atoms": 0.05}, "homo_lumo_gap_eV": {"r²SCAN+rVV10": 7.77, "HSE06-D3(BJ)": 8.29}}]}, "structures": {"about": "Positions in Å of the reacting groups and the atoms that hold them, with the vacuum along +z. The slab is periodic in its plane, so two bonded atoms may be printed a cell apart. The minima and saddles are r²SCAN+rVV10's.", "the path's start": "Ge2 3.83 1.35 14.89; Si3 7.71 1.34 14.87; Si4 1.90 2.73 14.89; Si5 5.79 2.68 14.86; Si14 3.84 -0.03 12.94; Si17 5.77 4.09 12.98; H83 3.85 0.46 16.15; Cl84 5.81 3.81 16.62", "the saddle": "Ge2 3.82 1.14 15.19; Si3 7.70 1.36 14.82; Si4 1.98 2.69 14.87; Si5 5.67 2.49 14.56; Si14 3.84 0.00 13.04; Si17 5.77 4.15 12.95; H83 4.82 2.30 16.88; Cl84 5.58 3.44 16.90", "the path's end": "Ge2 3.78 1.10 15.28; Si3 7.67 1.34 14.82; Si4 1.96 2.67 14.88; Si5 5.61 2.40 14.53; Si14 3.87 0.05 13.04; Si17 5.75 4.11 12.96; H83 5.10 2.86 17.39; Cl84 5.89 3.80 16.99"}, "run_times": ["relaxations with the learned potential PET-MAD and D3(BJ) (84 atoms): 16 s on 8 vCPUs (Intel Xeon).", "search for the step's paths with the learned potential PET-MAD and D3(BJ) (84 atoms): 3,292 s on 16 vCPUs (AMD EPYC).", "r²SCAN+rVV10 relaxation in our DFT code, with the learned potential PET-MAD choosing the steps, 4 runs (82 to 84 atoms): 32 to 51 s each on 16 vCPUs (AMD EPYC).", "r²SCAN+rVV10 single point in our DFT code, with a search for lower electronic states, 8 runs (82 to 84 atoms): 52 to 128 s each on 16 vCPUs (AMD EPYC).", "r²SCAN+rVV10 search for saddles and their ends in our DFT code, with the learned potential PET-MAD choosing the steps (84 atoms): 604 s on 16 vCPUs (AMD EPYC).", "r²SCAN+rVV10 relaxation of a molecule in our DFT code, with the learned potential PET-MAD choosing the steps (2 atoms): 10 s on 8 vCPUs (AMD EPYC).", "r²SCAN+rVV10 single point of a molecule in our DFT code, with a search for lower electronic states (2 atoms): 15 s on 8 vCPUs (AMD EPYC).", "rev-vdW-DF2 single point of a molecule in our DFT code, with a search for lower electronic states (2 atoms): 10 s on 8 vCPUs (AMD EPYC).", "RPBE single point of a molecule in our DFT code, with a search for lower electronic states (2 atoms): 6 s on 8 vCPUs (AMD EPYC).", "HSE06-D3(BJ) single point of a molecule in our DFT code, with a search for lower electronic states (2 atoms): 10 s on 8 vCPUs (AMD EPYC).", "rev-vdW-DF2 single point in our DFT code, with a search for lower electronic states (84 atoms): 36 s on 16 vCPUs (AMD EPYC).", "RPBE single point in our DFT code, with a search for lower electronic states (84 atoms): 26 s on 16 vCPUs (AMD EPYC).", "HSE06-D3(BJ) single point in our DFT code, with a search for lower electronic states (84 atoms): 13 s on one H200.", "rev-vdW-DF2 single points on 3 structures in our DFT code, with a search for lower electronic states (84 atoms): 119 s on 16 vCPUs (AMD EPYC).", "RPBE single points on 3 structures in our DFT code, with a search for lower electronic states (84 atoms): 112 s on 16 vCPUs (AMD EPYC).", "HSE06-D3(BJ) single points on 3 structures in our DFT code, with a search for lower electronic states (84 atoms): 45 s on one H200.", "r²SCAN+rVV10 force constants by finite differences in our DFT code, 4 runs (82 to 84 atoms): 329 to 471 s each on 16 vCPUs (AMD EPYC, Intel Xeon).", "r²SCAN+rVV10 force constants by finite differences in our DFT code (2 atoms): 19 s on 8 vCPUs (AMD EPYC).", "single points of a molecule or a capped cluster in HSE06-D3(BJ), ωB97M-V, r²SCAN+rVV10, in a triple-zeta basis, in our DFT code, 5 runs (2 to 20 atoms): 3 to 14 s each on 8 vCPUs (AMD EPYC).", "CCSD(T) of a molecule or a capped cluster in a triple-zeta basis, with MP2 in a quadruple-zeta one, in our DFT code, 4 runs (18 to 20 atoms): 50 to 136 s each on 16 vCPUs (AMD EPYC).", "CCSD(T) of a molecule or a capped cluster in a triple-zeta basis, with MP2 in a quadruple-zeta one, in our DFT code (2 atoms): 4 s on 8 vCPUs (AMD EPYC)."]}